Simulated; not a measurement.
{"formula": "La7Co2Bi3", "space_group": "Cmmm", "property": "Bader charges", "method": {"name": "r²SCAN+rVV10, with Bader's analysis of the density", "program": "our DFT code", "known_error": "In our tests on over 100 crystals, our DFT code's and VASP's mean charges of an element differed by 0.01 e in the median, and by about 0.3 e at most, in perchlorates, where our DFT code's match a calculation with all the electrons."}, "notes": ["Sites are numbered by element in the order of the structure's list, and are given only where an element's atoms differ by 0.05 e or more.", "A Bader charge is not an oxidation state: in a salt it's usually smaller, and in an alloy it also counts how the atoms share the space.", "Our own script averages the atoms' charges, and gives any maximum of the density on a bond between two like atoms of a non-metal or metalloid to those atoms.", "Electrons between the atoms, as in an electride, count as an atom's unless the density has a maximum there.", "The values leave out spin–orbit coupling.", "The remaining notes are on the crystal's structure and ground state.", "r²SCAN puts the magnetic metals Cr, Fe and Co too low in energy beside many of their compounds, so one that has been made can seem unstable, most of all where that element is among its competing phases."], "caution": "The crystal's structure or ground state is in some doubt; see the notes after the results.", "values": {"mean_charges_e": {"La": 1.08, "Co": -1.33, "Bi": -1.64}, "charges_of_unlike_sites_e": {"La1": 1.16, "La2": 1.2, "La3": 1.07, "La4": 0.95, "Bi1": -1.73, "Bi2": -1.59}, "mean_basin_volumes_Å3": {"La": 25.7, "Co": 19.4, "Bi": 46.9}}, "structure": {"cell": {"a": 5.234, "b": 27.595, "c": 4.977}, "sites": [["La", "2a", 0, 0, 0], ["La", "4i", 0, 0.2057, 0], ["La", "4i", 0, 0.3994, 0], ["La", "4j", 0, 0.0995, 0.5], ["Co", "4i", 0, 0.1005, 0], ["Bi", "2c", 0.5, 0, 0.5], ["Bi", "4j", 0, 0.3105, 0.5]], "relaxed_in": "r²SCAN+rVV10", "starting_structure": "a calculated one from the Alexandria database"}, "ground_state": {"method": "r²SCAN+rVV10", "program": "our DFT code", "energy_above_hull_meV_per_atom": 77, "magnetic_order": "ferromagnetic", "kind_of_order_is_decided_in_this_method": false}, "notes_on_the_results": {"notes": ["The remaining notes are on the crystal's structure and ground state.", "The magnetic order is undecided, since a rougher run with opposed spins, which are slight within the atomic spheres, ended near or below parallel spins and wasn't followed up. DFT often gives a metal weak moments that the real one lacks, so this one's may not be real."]}, "run_times": {"this_property": ["Our DFT code, r²SCAN+rVV10 single point with Bader charges (12 atoms, 240 k-points, spin-polarised): 91 s on 16 vCPUs (AMD EPYC)."]}}